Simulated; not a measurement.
{"formula": "CrPO4", "space_group": "Cmcm", "property": "surface energy and band edges", "of": {"face": "(0 0 1)", "termination": "half a plane of Cr, with O at 0.26 Å beneath it as cut"}, "method": {"name": "r²SCAN+U (U = 1 eV on Cr) on a slab, with HSE06 for the band edges that are marked so", "program": "dft", "known_error": "Magnets with a gap are untested, and on ten faces of other crystals ionisation energies were on average 0.8 eV too low in r²SCAN and 0.4 eV off in HSE06, and up to 1.7 and 1.1 too low. No slab in those tests had a U."}, "notes": ["The slab was started in the crystal's magnetic order, and no other was tried at the face.", "The band edges are the crystal's own, and leave out the face's states in the gap.", "The moments are sizes, for each element's outermost atoms, however deep those lie. Each is within a sphere whose radius is about 0.4 of its atom's shortest bond, so a change in that bond at the face changes the value by that alone.", "The cut leaves half of one plane on each side, and a face that ends in a whole plane can have very different values.", "The cut breaks 14.9 Cr–O (1.93 to 2.04 Å) bonds per nm², for the two new faces together.", "With a U, the d or f electrons at a face may have several states, and no other was sought.", "The slab is bare and stoichiometric. A learned potential (PET-OMat) chose its cut and starting positions, from which r²SCAN+U relaxed it, with its middle held. A reconstruction may have been missed.", "The remaining notes are on the crystal's structure and ground state.", "In our tests on oxides, the gap in r²SCAN with a U missed measured ones by 0.5 eV on average, and was about as often too wide as too narrow.", "r²SCAN+U can choose the wrong magnetic order, or give one to a crystal that really has none."], "caution": "Some of these results are doubtful; see the notes after them.", "values": {"surface_energy_J_per_m2": 1.33, "ionisation_energy_eV": 5.86, "electron_affinity_eV": 3.37, "ionisation_energy_hse06_eV": 6.75, "electron_affinity_hse06_eV": 2.77, "gap_at_face_eV": 1.49, "empty_surface_states_below_conduction_bottom_eV": 0.99, "tensile_surface_stress_averaged_over_directions_N_per_m": -0.6, "outer_atoms_move_out_from_slab_middle_A": {"Cr": -0.39}, "moment_within_spheres_of_topmost_atoms_μB": {"Cr": 2.33}, "their_moment_within_spheres_in_the_crystal_μB": {"Cr": 2.41}}, "structure": {"cell": {"a": 5.184, "b": 7.79, "c": 6.134}, "sites": [["Cr", "4a", 0, 0, 0], ["P", "4c", 0, 0.3496, 0.25], ["O", "8f", 0, 0.2459, 0.0429], ["O", "8g", 0.2454, 0.4697, 0.25]], "relaxed_in": "r²SCAN+U (U = 1 eV on Cr)", "starting_structure": "a calculated one from the Materials Project", "slab": {"atoms": 72, "thickness_A": 18.4, "surface_cell": {"a": 4.68, "b": 8.7, "gamma": 97.0}}}, "ground_state": {"method": "r²SCAN+U", "program": "dft", "energy_above_hull_meV_per_atom": 0, "magnetic_order": "antiferromagnetic"}, "notes_on_the_results": {"notes": ["Relaxing moves O atoms by up to 1.0 Å, so the values are of a face that has rearranged, and may no longer end as it was cut."]}, "run_times": {"this_property": ["The learned potential PET-OMat, first guess at the structure, which DFT may not use (12 atoms): 9 s on 4 vCPUs (AMD EPYC).", "The learned potential PET-OMat, screening and relaxations of candidate slabs, 3 runs (at most 96 atoms): from 1.8 min (1 face) to 11 min (13 faces) on 16 vCPUs, summing to 15 min.", "r²SCAN+U relaxation in a fixed cell (60 atoms, 8 k-points, spin-polarised, cell with vacuum, 6 steps): 5 s on one H100 GPU.", "r²SCAN+U relaxation in a fixed cell, 5 runs (spin-polarised, cell with vacuum): from 37 s (48 atoms, 8 k-points, 5 steps) to 3.7 min (120 atoms, 6 k-points, 7 steps) on 16 vCPUs (AMD EPYC), summing to 9.0 min.", "r²SCAN+U single point, 11 runs (spin-polarised): from 10 s (24 atoms, 60 k-points) to 2.3 min (120 atoms, 8 k-points, cell with vacuum) on 16 vCPUs, summing to 8.2 min.", "r²SCAN+U single point (12 atoms, 100 k-points, spin-polarised): 14 s on 4 vCPUs (Intel Xeon 6975P-C).", "r²SCAN+U single point with band energies, 3 runs (spin-polarised, cell with vacuum): from 1.8 min (72 atoms, 15 k-points, bands at 29 k-points) to 3.1 min (120 atoms, 8 k-points, bands at 17 k-points) on 16 vCPUs (AMD EPYC), summing to 7.5 min.", "r²SCAN+U single point with band energies (12 atoms, 64 k-points, bands at 1 k-point, spin-polarised): 14 s on 4 vCPUs (AMD EPYC).", "HSE06 single point with band energies (12 atoms, 64 k-points, bands at 2 k-points, spin-polarised): 24 s on 16 vCPUs (AMD EPYC).", "HSE06 single point, 2 runs (6 k-points, spin-polarised, cell with vacuum): 20 min (48 atoms) and 66 min (60 atoms) on 16 vCPUs (AMD EPYC).", "HSE06 single point, unfinished (72 atoms, 4 k-points, spin-polarised, cell with vacuum): 5.0 h on 16 vCPUs (AMD EPYC).", "Together these used 114 vCPU-hours and 5 s of an H100.", "These runs were for 3 cuts of its faces together."]}}